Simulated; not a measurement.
{"formula": "AgAu2Zn6", "space_group": "C2/m", "property": "Bader charges", "method": {"name": "r²SCAN, with Bader's analysis of the density", "program": "our DFT code", "known_error": "In our tests on over 100 crystals, our DFT code's and VASP's mean charges of an element differed by 0.01 e in the median, and by about 0.3 e at most, in perchlorates, where our DFT code's match a calculation with all the electrons."}, "notes": ["Sites are numbered by element in the order of the structure's list, and are given only where an element's atoms differ by 0.05 e or more.", "A Bader charge is not an oxidation state: in a salt it's usually smaller, and in an alloy it also counts how the atoms share the space.", "Our own script averages the atoms' charges, and gives any maximum of the density on a bond between two like atoms of a non-metal or metalloid to those atoms.", "Electrons between the atoms, as in an electride, count as an atom's unless the density has a maximum there.", "The values leave out spin–orbit coupling."], "structure": {"cell": {"a": 7.357, "b": 4.611, "c": 8.098, "beta": 96.29}, "sites": [["Ag", "2a", 0, 0, 0], ["Au", "4i", 0.3518, 0, 0.2258], ["Zn", "4i", 0.0109, 0, 0.3389], ["Zn", "4i", 0.3241, 0, 0.8867], ["Zn", "4i", 0.3261, 0, 0.5544]], "relaxed_in": "r²SCAN", "starting_structure": "a calculated one from the Alexandria database"}, "values": {"mean_charges_e": {"Ag": -0.12, "Au": -0.86, "Zn": 0.31}, "charges_of_unlike_sites_e": {"Zn1": 0.26, "Zn2": 0.45, "Zn3": 0.21}, "mean_basin_volumes_Å3": {"Ag": 16.8, "Au": 21.0, "Zn": 13.0}}, "ground_state": {"method": "r²SCAN", "program": "our DFT code", "energy_above_hull_meV_per_atom": 51, "magnetic_order": "none"}, "run_times": {"this_property": ["Our DFT code, r²SCAN single point with Bader charges (9 atoms, 720 k-points): 17 s on 16 vCPUs (AMD EPYC)."]}}